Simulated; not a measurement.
{"formula": "Hf2(PO4)2(SeO4)", "space_group": "Cc", "property": "band gap under pressure", "method": {"name": "r²SCAN, from cells of slightly less and more volume with the shape and atoms relaxed, at 0 K", "program": "dft", "known_error": "In our tests of r²SCAN on nine mostly stiff crystals without moments, the gap's dE/d ln V was on average 1.0 eV from the measured one and its dE/dP 7 meV per GPa, though a soft crystal's error per GPa can be many times that."}, "notes": ["The slopes leave out spin–orbit coupling, which can change them.", "The remaining notes are on the crystal's structure and ground state.", "The gap in r²SCAN is typically 20 to 30% too narrow, by our tests."], "caution": "Some of these results are doubtful; see the notes after them.", "structure": {"cell": {"a": 15.442, "b": 8.964, "c": 9.235, "beta": 124.06}, "sites": [["Hf", "4a", 0, 0.2312, 0], ["Hf", "4a", 0.2149, 0.2538, 0.6418], ["P", "4a", 0.1117, 0.0278, 0.8258], ["P", "4a", 0.2473, 0.394, 0.3248], ["Se", "4a", 0.4584, 0.0964, 0.8064], ["O", "4a", 0.032, 0.0687, 0.1691], ["O", "4a", 0.0478, 0.1243, 0.8707], ["O", "4a", 0.0615, 0.3224, 0.4691], ["O", "4a", 0.1467, 0.3216, 0.173], ["O", "4a", 0.1696, 0.1284, 0.7741], ["O", "4a", 0.1862, 0.0719, 0.4803], ["O", "4a", 0.2548, 0.3685, 0.4962], ["O", "4a", 0.2425, 0.4373, 0.7897], ["O", "4a", 0.3451, 0.3292, 0.3436], ["O", "4a", 0.3637, 0.1678, 0.814], ["O", "4a", 0.4623, 0.0831, 0.3306], ["O", "4a", 0.4433, 0.1259, 0.6201]], "relaxed_in": "r²SCAN", "starting_structure": "a guess, made by putting other elements into another crystal's structure, and relaxing or resizing it with learned potentials"}, "values": {"gap_slope_with_pressure_meV_per_GPa": null, "gap_slope_with_log_volume_eV": null, "least_direct_gap_slope_with_log_volume_eV": null, "hydrostatic_bulk_modulus_GPa": null}, "ground_state": {"method": "r²SCAN", "program": "dft", "energy_above_hull_meV_per_atom": 0, "band_gap_eV": 4.26, "band_gap_with_spin_orbit_eV": 4.25, "magnetic_order": "none"}, "notes_on_the_results": {"notes": ["Under pressure the structure rearranges, with atoms moving by up to 0.17 Å, so the numbers that follow may be far off, and don't count as results. With 2% less and more volume (steps of 0.02 in ln V), and the shape and atoms relaxed, the pressure changes by +0.86 and −1.04 GPa, which is a bulk modulus of 47.3 GPa. Each 1% of volume changes a by 0.10%, b by −0.02% and c by 0.50%, and the angles too. The r²SCAN gap changes by +26 meV when squeezed and by −47 meV when stretched. Those make no single slope. The squeezed side alone gives a dE/d ln V of −1.29 eV and the stretched side −2.35, and neither counts as a result. The least direct gap changes by +16 meV when squeezed and by −48 meV when stretched. Those make no single slope. The squeezed side alone gives a dE/d ln V of −0.82 eV and the stretched side −2.38, and neither counts as a result.", "Its elastic constants didn't settle whether the structure is mechanically stable, and these results are for it with its symmetry kept."]}, "run_times": {"this_property": ["r²SCAN relaxation in a fixed cell, 7 runs (34 atoms, 72 k-points): from 36 s (2 steps) to 91 s (6 steps) on 16 vCPUs (AMD EPYC), summing to 8.6 min.", "r²SCAN single point with band energies, 3 runs (34 atoms): from 19 s (16 k-points, bands at 32 k-points) to 24 s (24 k-points, bands at 34 k-points) on 16 vCPUs (AMD EPYC), summing to 66 s.", "Together these used 2.6 vCPU-hours."]}}